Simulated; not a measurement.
{"formula": "MgTiRhIr", "space_group": "F-43m", "property": "Bader charges", "method": {"name": "r²SCAN, with Bader's analysis of the density", "program": "our DFT code", "known_error": "In our tests on over 100 crystals, our DFT code's and VASP's mean charges of an element differed by 0.01 e in the median, and by about 0.3 e at most, in perchlorates, where our DFT code's match a calculation with all the electrons."}, "notes": ["A Bader charge is not an oxidation state: in a salt it's usually smaller, and in an alloy it also counts how the atoms share the space.", "Our own script averages the atoms' charges, and gives any maximum of the density on a bond between two like atoms of a non-metal or metalloid to those atoms.", "Electrons between the atoms, as in an electride, count as an atom's unless the density has a maximum there.", "The values leave out spin–orbit coupling."], "values": {"mean_charges_e": {"Mg": 1.6, "Ti": 1.57, "Rh": -1.24, "Ir": -1.94}, "mean_basin_volumes_Å3": {"Mg": 4.8, "Ti": 9.0, "Rh": 20.2, "Ir": 24.2}}, "structure": {"cell": {"a": 6.149}, "sites": [["Mg", "4a", 0, 0, 0], ["Ti", "4b", 0.5, 0.5, 0.5], ["Rh", "4c", 0.25, 0.25, 0.25], ["Ir", "4d", 0.75, 0.75, 0.75]], "relaxed_in": "r²SCAN", "starting_structure": "a calculated one from the Alexandria database"}, "ground_state": {"method": "r²SCAN", "program": "our DFT code", "energy_above_hull_meV_per_atom": 0, "magnetic_order": "none"}, "run_times": {"this_property": ["Our DFT code, r²SCAN single point with Bader charges (4 atoms, 15×15×15 k-mesh): 12 s on 4 vCPUs (AMD EPYC)."]}}